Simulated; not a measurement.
{"film": "amorphous InGaZnO₄", "defect": "one added H", "method": "Plane-wave PAW DFT in VASP 6.6.1, with the potentials In_d, Ga_d_GW, Zn, O and H, at 450 eV, in a periodic amorphous cell of about 72 metal atoms, made self-consistent at the one k-point (¼, ¼, ¼). Each run begins with a rough one in PBEsol, which in a charged cell gives a BRMIX warning, as it starts from neutral atoms. Every run is a single point at a structure that r²SCAN relaxed in our DFT code, in a cell that a learned potential had quenched. A defect's structure is a minimum from a search about one site. It needn't be the lowest there, nor its charge the stable one. The cell has one defect for about 100 O, and a uniform background cancels any charge. Its O are matched to the perfect film's by the least movement, which also names any vacant site, and a distance from the defect is from the nearest of that site and its H. The O K edge is the absorption of X-rays by one O's 1s electron, in the dipole approximation, as the mean of three polarisations. The cell is made self-consistent, without spin, with a whole 1s electron or half of one taken from that O and from the cell, in the meta-GGA r²SCAN or LAK. With that density held, the empty levels are found at four special k-points. A line's energy is its level, plus the cost in total energy of the whole hole in the same functional, plus one constant for each method, which puts crystalline ZnO's highest peak at 537.6 eV, the median of seven published spectra, which span 1.1 eV. Lines are Gaussians, 1 eV wide at half height, and there are no vibrations or excitations of a second electron. Everything is for 528 to 548 eV. The edge is where the cross-section first reaches 0.25 Mb, the mean energy is weighted by it, and a peak is a maximum that stands out by 3% of the highest. An initial-state shift is the depth of r²SCAN's 1s level with no hole, less the mean in the perfect cell. For that, the levels of the half of the atoms that lie furthest from the defect are aligned with the perfect cell's. The O is the hydroxyl's, or at a vacancy the one within 4 Å whose level the vacancy changes most, up or down. It's compared with the O at the same site of the perfect film. A film's spectrum would be the mean over all its O. The initial-state shifts aren't corrected for the charged defect's periodic images or background. In, Ga and Zn count as bonded to O within 2.65, 2.35 and 2.5 Å, and to H within 2.45, 2.2 and 2.25, and H to O within 1.3.", "film's_making": "The film is modelled by 8 cubic, periodic and stoichiometric cells of 168 atoms, with no surface and no hydrogen of their own. A learned potential cooled each from a melt, at 10 K/ps from 1,900 to 700 K, at no pressure. r²SCAN relaxed the cells to zero pressure, though a cube keeps a shear stress of about 1 GPa, and aged them: it put a vacancy (neutral, and +2) or a proton at each O, or a hydride beside each metal atom, relaxed, undid that and relaxed again, and kept any form that was over 0.04 eV lower with no O–O or metal–metal bond. A wider search can still find lower ones. A sputtered or ALD film isn't made so, and its structure may differ.", "known_errors": "At three sites in r²SCAN with a whole hole, a 3×3×3 mesh in place of the four k-points changed the cross-section by 1% on average, and moved the edge and peaks by at most 0.1 eV, though a faint peak can come or go. No larger cell was tried, and no second code has repeated a spectrum.", "lab_check": "Six measured peaks of crystalline β-Ga₂O₃, In₂O₃ and Mg(OH)₂ were compared with our nearest ones. On the scale that we had fixed beforehand, from the highest peaks of ZnO and MgO, r²SCAN's with a whole hole were 1.0 eV off on average, or 30% of the peaks' spacing, which misses our bar of 15%. That matched different peaks of MgO, so after seeing the spectra we set the scale here on ZnO alone. On it the miss is 0.5 eV (15%) with a whole hole in either functional, which is no fresh test. Half a hole does as well on the oxides, but gives no separate first peak in the hydroxide. The heights weren't checked, and we found no measured spectrum of a film like these or of a defect.", "series": "O K edges: added H atoms in amorphous InGaZnO₄", "cell": {"name": "cell 6, site 149", "atoms_with_no_defect": "In24 Ga24 Zn24 O96", "side_Å": 12.75, "film's_density_g/cm³": 5.84}, "charge": "+1", "hydrogen_is": "a hydroxyl", "atoms_within_4_Å_of_the_defect_or_described_below,_by_their_numbers_in_this_cell,_xyz_in_Å": "H 168: 0.00 0.00 0.00; O 159: 0.25 0.74 -0.59; O 78: -0.68 -1.03 1.17; Ga 26: 0.39 -0.27 2.46; Zn 54: 1.59 0.22 -1.93; Zn 57: 0.62 2.53 0.51; O 129: 0.26 1.53 2.27; Ga 27: -1.67 1.88 -1.12; O 149: -2.69 0.04 -0.99; O 153: -2.08 1.90 0.87; Ga 33: -1.37 -2.61 0.46; In 4: -2.78 -0.14 1.17; In 19: -1.53 -0.86 -2.50; O 98: 0.57 -1.20 -2.89; O 144: -1.31 -2.62 -1.36; O 115: 2.16 -0.79 2.41; O 112: -1.34 1.26 -2.90; O 114: -0.49 3.32 -0.98; O 162: 1.97 -2.88 -0.56; Zn 69: 0.53 -2.99 -2.00; O 166: 2.43 2.90 -0.48; O 121: 3.55 0.07 -1.69; In 6: 2.49 -2.70 1.42", "about_this_form": ["The film doesn't go back once this defect is undone, so its changes include a lasting rearrangement."], "O": "atom 159", "is": "a hydroxyl's O", "neighbours_(and_how_many_O_each_metal_has)": "Zn at 1.96 Å (4 O), Zn at 2.14 Å (5 O), Ga at 2.30 Å (6 O); H at 0.983 Å", "from_the_defect_Å": 0.98, "in_the_perfect_film": "Ga at 1.83 Å (4 O), Zn at 1.89 Å (4 O), Zn at 2.05 Å (5 O)", "moved_from_there_Å": 0.67, "initial-state_shift_in_r²SCAN_eV": 0.17, "of_which_the_change_from_the_perfect_film_eV": 0.91, "absorption_in_the_perfect_film": {"cross-section_in_Mb_at_every_0.5_eV_from_528_eV": {"r²SCAN, whole hole": "0.00 0.00 0.00 0.00 0.01 0.03 0.06 0.12 0.20 0.36 0.56 0.76 0.87 0.91 0.95 0.92 0.84 0.79 0.84 0.89 0.87 0.80 0.69 0.57 0.49 0.49 0.48 0.42 0.36 0.33 0.30 0.31 0.32 0.32 0.33 0.36 0.38 0.37 0.38 0.46 0.48", "r²SCAN, half a hole": "0.00 0.00 0.00 0.01 0.03 0.05 0.09 0.14 0.22 0.33 0.49 0.66 0.75 0.86 0.97 0.92 0.82 0.89 1.02 1.07 1.10 1.04 0.90 0.73 0.69 0.70 0.66 0.56 0.47 0.41 0.40 0.40 0.39 0.38 0.40 0.42 0.39 0.39 0.47 0.52 0.50", "LAK, whole hole": "0.00 0.00 0.00 0.00 0.01 0.03 0.07 0.13 0.23 0.39 0.59 0.78 0.87 0.90 0.92 0.88 0.79 0.74 0.80 0.84 0.82 0.77 0.67 0.55 0.48 0.47 0.46 0.40 0.35 0.32 0.29 0.30 0.31 0.31 0.33 0.35 0.37 0.36 0.38 0.45 0.48"}, "peaks_in_eV_(and_Mb)": {"r²SCAN, whole hole": "535.1 (0.95), 537.5 (0.89)", "r²SCAN, half a hole": "535.1 (0.98), 538.0 (1.10), 545.4 (0.42)", "LAK, whole hole": "535.0 (0.92), 537.4 (0.84)"}, "edge_eV": {"r²SCAN, whole hole": 532.18, "r²SCAN, half a hole": 532.13, "LAK, whole hole": 532.08}, "mean_energy_eV": {"r²SCAN, whole hole": 538.65, "r²SCAN, half a hole": 538.96, "LAK, whole hole": 538.6}}, "absorption_with_the_defect": {"cross-section_in_Mb_at_every_0.5_eV_from_528_eV": {"r²SCAN, whole hole": "0.00 0.00 0.00 0.00 0.00 0.00 0.00 0.01 0.02 0.05 0.11 0.21 0.36 0.55 0.73 0.84 0.92 0.96 0.93 0.95 1.06 1.28 1.30 1.21 1.16 0.96 0.74 0.65 0.56 0.49 0.44 0.35 0.27 0.27 0.33 0.34 0.32 0.32 0.31 0.33 0.36", "r²SCAN, half a hole": "0.00 0.00 0.00 0.00 0.00 0.00 0.01 0.02 0.04 0.06 0.12 0.20 0.31 0.45 0.58 0.70 0.87 0.83 0.69 0.64 0.80 1.04 1.14 1.20 1.31 1.30 1.24 1.17 1.05 0.96 0.76 0.51 0.41 0.44 0.46 0.43 0.40 0.37 0.37 0.40 0.41", "LAK, whole hole": "0.00 0.00 0.00 0.00 0.00 0.00 0.00 0.01 0.02 0.06 0.12 0.22 0.38 0.55 0.71 0.82 0.92 0.98 0.96 0.94 1.00 1.18 1.24 1.16 1.11 0.95 0.74 0.65 0.57 0.49 0.45 0.37 0.29 0.26 0.31 0.34 0.32 0.33 0.32 0.32 0.35"}, "peaks_in_eV_(and_Mb)": {"r²SCAN, whole hole": "538.8 (1.32)", "r²SCAN, half a hole": "536.2 (0.88), 540.2 (1.33), 544.8 (0.46)", "LAK, whole hole": "536.5 (0.98), 538.8 (1.24)"}, "edge_eV": {"r²SCAN, whole hole": 533.65, "r²SCAN, half a hole": 533.73, "LAK, whole hole": 533.59}, "mean_energy_eV": {"r²SCAN, whole hole": 539.47, "r²SCAN, half a hole": 540.2, "LAK, whole hole": 539.47}}, "change_from_the_perfect_film_eV": {"edge": {"r²SCAN, whole hole": 1.47, "r²SCAN, half a hole": 1.6, "LAK, whole hole": 1.51}, "mean energy": {"r²SCAN, whole hole": 0.82, "r²SCAN, half a hole": 1.24, "LAK, whole hole": 0.87}}, "run_times": ["r²SCAN ground state, with core levels and field gradients, in VASP, 2 runs (168 to 169 atoms): 497 to 714 s each on 16 vCPUs (AMD EPYC, Intel Xeon).", "r²SCAN single point with a core hole, and its absorption at that density, in VASP, 2 runs (168 to 169 atoms): 1,726 to 2,309 s each on 16 vCPUs (AMD EPYC, Intel Xeon).", "r²SCAN single point with half a core hole, and its absorption at that density, in VASP, 2 runs (168 to 169 atoms): 2,527 to 2,886 s each on 16 vCPUs (AMD EPYC).", "LAK single point with a core hole, and its absorption at that density, in VASP, 2 runs (168 to 169 atoms): 1,805 to 2,803 s each on 16 vCPUs (AMD EPYC, Intel Xeon).", "LAK ground state, with core levels and field gradients, in VASP, 2 runs (168 to 169 atoms): 710 to 847 s each on 16 vCPUs (AMD EPYC)."]}